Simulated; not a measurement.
{"formula": "Ba6IrPt2Au", "space_group": "R3", "property": "Mössbauer parameters", "of": {"nucleus": "197Au"}, "method": {"name": "r²SCAN", "program": "dft", "known_error": "Those of linear gold(I) were 11 to 38% too small, and those of square-planar gold(III) up to 1.9 mm/s off, most of all where the measured one is near zero. These runs use the DFT code's usual PAW data, as the ground state did."}, "notes": ["The hyperfine field rests on the calculated magnetic order, leaves out its orbital and dipolar parts, which can be as large, and isn't given as a value. It has hardly been tested at this nucleus, and may be several times off.", "Spin–orbit coupling is left out, which can move the gradients at and beside Ir, Pt and Au. In our tests it moved some heavy elements' by next to nothing, and Bi's in Bi₂Se₃ by over half.", "The gradients are those of the magnetic state, whose order, uneven filling of the orbitals or slight distortion can give a site a gradient or an asymmetry that the structure's symmetry forbids.", "The line was fitted to shifts from −1.47 to +2.45 mm/s, so one outside that range may be further off."], "caution": "The crystal's structure or ground state is in some doubt; see the notes after the results.", "structure": {"cell": {"a": 7.836, "c": 22.261}, "sites": [["Ba", "9b", 0.0011, 0.3394, 0], ["Ba", "9b", 0.0162, 0.7033, 0.1737], ["Ir", "3a", 0, 0, 0.2597], ["Pt", "3a", 0, 0, 0.0787], ["Pt", "3a", 0, 0, 0.585], ["Au", "3a", 0, 0, 0.7614]], "relaxed_in": "r²SCAN", "starting_structure": "a calculated one from the Alexandria database"}, "values": {"sites": {"Au": {"isomer_shift_mm_per_s": null, "quadrupole_splitting_mm_per_s": -0.85, "Vzz_1e21_V_per_m2": -8.05, "asymmetry": 0, "Vzz_axis": "along c", "contact_hyperfine_field_T": null}}}, "ground_state": {"method": "r²SCAN", "program": "dft", "energy_above_hull_meV_per_atom": 83, "magnetic_order": "ferromagnetic", "kind_of_order_is_decided_in_this_method": false}, "notes_on_the_results": {"notes": ["The parameters are for atoms at rest. Velocities are for the γ ray of 77.3 keV. The splitting has the sign of eQVzz, for the ground level's tabulated quadrupole moment Q of +547 mb (Stone, IAEA, INDC(NDS)-0833, 2021).", "At Au the isomer shift comes out as +8.47 mm/s.", "At Au the calculation gives a contact hyperfine field of +20.3 T, counted as positive along the crystal's net spin moment.", "By Löwdin's projections in the DFT code, Au's d orbitals hold 9.74 electrons, and dxy + dx²−y² − (dxz + dyz)/2 − dz² is 0.00, with z along the axis of Vzz. These counts move charge from anions to cations, so they compare only between sites with like neighbours, and to about 0.03 electron. A positive imbalance makes Vzz more positive, but uneven p orbitals, which aren't counted, often outweigh it.", "The isomer shift is against a source in Pt, from the density at the nucleus by a straight line that is fitted to the measured shifts of 12 sites. It misses those by nearly a fifth of their range, so the shift isn't given as a value.", "The remaining notes are on the crystal's structure and ground state.", "The magnetic order is undecided, since no order with opposed spins was tried. DFT often gives a metal weak moments that the real one lacks, so this one's may not be real."]}, "run_times": {"this_property": ["r²SCAN single point with electric field gradients (10 atoms, 11×11×11 k-mesh, spin-polarised): 6.2 min on 16 vCPUs (Intel Xeon).", "r²SCAN single point with electric field gradients on a coarser k-mesh as a check (10 atoms, 448 k-points, spin-polarised): 3.1 min on 16 vCPUs (Intel Xeon).", "r²SCAN single point (10 atoms, 245 k-points, spin-polarised): 1.8 min on 16 vCPUs (AMD EPYC).", "Together these used 3.0 vCPU-hours."]}}